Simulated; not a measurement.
{"formula": "Li2PuSbSe4", "space_group": "P2/m", "property": "effective masses", "method": {"name": "r²SCAN without spin–orbit coupling or phonons, as the bare bands' conductivity masses, averaged over each edge's carriers at 300 K", "program": "The DFT code and BoltzTraP2 26.3.1", "known_error": "We have no test on magnets or on bands as narrow as its electrons', whose masses depend strongly on the functional, and whose real carriers often hop as small polarons."}, "notes": ["A carrier's mass is the harmonic mean over directions.", "The distance to the next band is the least at one k-point, among the states within 0.1 eV of the edge.", "The moments are held in their order, which a real crystal may have lost at 300 K. Another order, even of nearly the same energy, can halve or double a heavy mass.", "In reality an actinide's 5f bands are much changed by spin–orbit coupling and by correlation, which are left out, so the figures for any edge that is made of them are only a rough guide.", "The remaining notes are on the crystal's structure and ground state.", "A partly filled 5f shell has several states in r²SCAN, and a calculation can end in one that is up to 0.1 eV per atom above the lowest, with another gap and another ranking of the magnetic orders.", "r²SCAN puts the filled 5f levels of plutonium too high and the empty ones too low, so the real gap may be much wider than r²SCAN's.", "With spin–orbit coupling a gap in r²SCAN is usually too narrow, so it needn't be nearer the real one than the gap without.", "r²SCAN can choose the wrong magnetic order, or give one to a crystal that really has none."], "caution": "Some of these results are doubtful; see the notes after them.", "structure": {"cell": {"a": 6.92, "b": 4.127, "c": 7.143, "beta": 110.36}, "sites": [["Li", "1a", 0, 0, 0], ["Li", "1f", 0, 0.5, 0.5], ["Pu", "1e", 0.5, 0.5, 0], ["Sb", "1g", 0.5, 0, 0.5], ["Se", "2m", 0.2437, 0, 0.7432], ["Se", "2n", 0.2445, 0.5, 0.2506]], "relaxed_in": "r²SCAN", "starting_structure": "a calculated one from the Alexandria database"}, "values": {"electron_mass_mₑ": 11, "electron_masses_by_direction_mₑ": {"at 3° from [101]": 6.1, "along b": 13, "at 5° from [10−1]": 36}, "electron_density_of_states_mass_mₑ": 9.4, "effective_density_of_conduction_states_at_300_K_per_cm3": 7.2e+20, "distance_to_the_next_conduction_band_of_its_spin_eV": 0.01, "hole_mass_mₑ": 0.55, "hole_masses_by_direction_mₑ": {"at 20° from c": 0.29, "at 20° from the normal to the bc plane": 0.9, "along b": 1.2}, "hole_density_of_states_mass_mₑ": 0.6, "effective_density_of_valence_states_at_300_K_per_cm3": 1.2e+19, "distance_to_the_next_valence_band_of_its_spin_eV": 0.16}, "ground_state": {"method": "r²SCAN", "program": "dft", "energy_above_hull_meV_per_atom": 12, "magnetic_order": "antiferromagnetic"}, "notes_on_the_results": {"notes": ["The gap of these bands, 0.75 eV, is well under HSE06's, 1.33, so a light band's mass is probably too light.", "The magnetic cell is twice as large as the crystal's primitive cell. That folds the bands, so the next band can be the same one, brought from another wavevector.", "The remaining notes are on the crystal's structure and ground state.", "The ground state's moments on plutonium are the spins alone, without the orbital moments that spin–orbit coupling brings. The real moments on plutonium, and their order, may be quite different, or they may vanish."]}, "run_times": {"this_property": ["r²SCAN single point with band energies, 6 runs (16 atoms, 120 k-points, spin-polarised): from 1.7 min (bands at 320 k-points) to 3.5 min (bands at 170 k-points) on 16 vCPUs, summing to 16 min.", "BoltzTraP2, band interpolation and Boltzmann transport (16 atoms, 12 bands, 609 irreducible k-points): 20 s on 4 vCPUs (AMD EPYC).", "Together these used 4.2 vCPU-hours."]}}